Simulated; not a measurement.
{"formula": "Np3(SH)S5", "space_group": "Cmc2_1", "property": "plasma frequency and Fermi velocity", "method": {"name": "r²SCAN", "program": "The DFT code and BoltzTraP2 26.3.1", "known_error": "In our tests on 28 metals, its plasma frequencies missed the measured ones by 13% in the median and were mostly too high, most of all in the magnets Fe and FeSn, at 1.7 and 2.6 times the measured."}, "notes": ["BoltzTraP2 interpolated the bands from 539 irreducible k-points. The sums over the Fermi surface are at 300 K, without spin–orbit coupling. The plasma frequency is Drude's, unscreened. All electrons are taken to have one mean free path λ, which isn't calculated. Correlations that make electrons heavier are left out.", "In reality an actinide's 5f bands are much changed by spin–orbit coupling and by correlation, which are left out, so these figures are only a rough guide wherever those bands reach the Fermi level.", "These are the figures of the magnetic order that is given, and can change much with that order.", "The remaining notes are on the crystal's structure and ground state.", "A partly filled 5f shell has several states in r²SCAN, and a calculation can end in one that is up to 0.1 eV per atom above the lowest, with another gap and another ranking of the magnetic orders.", "The ground state's moments on neptunium are the spins alone, without the orbital moments that spin–orbit coupling brings. The real moments on neptunium, and their order, may be quite different, or they may vanish.", "r²SCAN puts the filled 5f levels of neptunium too high and the empty ones too low, which can close a gap, and then makes its magnetic order unreliable.", "r²SCAN can give a metal moments that are too large, or that the real one lacks, and can choose the wrong order."], "caution": "Some of these results are doubtful; see the notes after them.", "structure": {"cell": {"a": 10.694, "b": 13.196, "c": 6.559}, "sites": [["Np", "4a", 0, 0.1047, 0], ["Np", "8b", 0.183, 0.3957, 0.0994], ["H", "4a", 0, 0.2637, 0.474], ["S", "4a", 0, 0.2681, 0.2679], ["S", "4a", 0, 0.484, 0.8622], ["S", "8b", 0.1604, 0.0324, 0.2943], ["S", "8b", 0.1673, 0.2277, 0.831]], "relaxed_in": "r²SCAN", "starting_structure": "a calculated one from the Alexandria database"}, "values": {"plasma_frequency_eV": 0.8, "rms_fermi_velocity_1e5_m_per_s": 1.11, "resistivity_times_mean_free_path_1e-16_ohm_m2": 92.2, "lowest_plasma_frequency_eV": 0.17, "highest_plasma_frequency_eV": 1.08, "resistivity_times_mean_free_path_along_best_axis_1e-16_ohm_m2": 46.6, "resistivity_times_mean_free_path_along_worst_axis_1e-16_ohm_m2": null, "spin_polarisation_of_current_percent": 100}, "ground_state": {"method": "r²SCAN", "program": "dft", "energy_above_hull_meV_per_atom": 88, "magnetic_order": "ferromagnetic"}, "notes_on_the_results": {"notes": ["The plasma frequency is 1.08 eV along a, 0.85 along c and 0.17 along b, with a root mean square of 0.80.", "The resistivity times λ is 46.6 × 10⁻¹⁶ Ω m² along a, 96.2 along c and 1400 along b, with a harmonic mean of 92.2. A product of over 999 isn't given as a value, since it is only rough, and the k-mesh's noise can make it far too low.", "The mean plasma frequency is 0.80 eV for the majority spin and 0.00 eV for the minority spin, which add in squares. In these sums the two spins have 0.47 and 0.00 states per eV and atom. With one relaxation time, the current's spin polarisation is 100%, in favour of the majority spin.", "A plasma frequency under 0.2 eV may be mostly the k-mesh's noise."]}, "run_times": {"this_property": ["r²SCAN single point with band energies, 8 runs (20 atoms, 192 k-points, spin-polarised): from 13 min (bands at 39 k-points) to 51 min (bands at 320 k-points) on 16 vCPUs (Intel Xeon), summing to 3.6 h.", "BoltzTraP2, band interpolation and Boltzmann transport, 4 runs (20 atoms, 11 bands): from 3 s (88 irreducible k-points) to 6 s (539 irreducible k-points) on 4 vCPUs (AMD EPYC), summing to 16 s.", "Together these used 57 vCPU-hours."]}}